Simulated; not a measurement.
{"formula": "EuC2", "space_group": "I4/mmm", "property": "magnetic moments under pressure", "method": {"name": "r²SCAN, from cells of slightly less and more volume with the shape and atoms relaxed, at 0 K", "program": "dft", "known_error": "In our tests of r²SCAN on three strongly magnetic metals, the net moment's fall with pressure was within 12% of the measured one in two of them, but three times too small in YFe₂, and in 29 crystals whose d ln m/d ln V was 1 or more, another meta-GGA found no magnetic order in half, and typically differed by a factor of two in the rest."}, "notes": ["The remaining notes are on the crystal's structure and ground state.", "r²SCAN puts Eu's filled 4f levels too high, which narrows the gap of a compound of divalent Eu or closes it, and its volume can be 5% too small. It also binds trivalent Eu too weakly, by about 0.6 eV for each Eu atom beyond its usual error, in our test against measurement.", "r²SCAN can choose the wrong magnetic order in a metal."], "structure": {"cell": {"a": 3.918, "c": 6.536}, "sites": [["Eu", "2a", 0, 0, 0], ["C", "4e", 0, 0, 0.4032]], "relaxed_in": "r²SCAN", "starting_structure": "a calculated one from the Materials Project"}, "values": {"log_moment_slope_with_log_volume": 0.08, "hydrostatic_bulk_modulus_GPa": 56.3}, "ground_state": {"method": "r²SCAN", "program": "dft", "energy_above_hull_meV_per_atom": 37, "magnetic_order": "antiferromagnetic"}, "notes_on_the_results": {"notes": ["With 2% less and more volume (steps of 0.02 in ln V), and the shape and atoms relaxed, in the same magnetic order, the pressure changes by +1.18 and −1.07 GPa, which is a bulk modulus of 56.3 GPa. Each 1% of volume changes a by 0.38% and c by 0.24%.", "The integral of the spin density's size, which is 2.31 μB per atom, changes by −0.16% when squeezed and by +0.15% when stretched, so d ln m/d ln V is 0.08."]}, "run_times": {"this_property": ["r²SCAN relaxation in a fixed cell, 5 runs (12 atoms, 486 k-points, spin-polarised): from 9 s (1 step) to 29 s (4 steps) on 16 vCPUs (AMD EPYC), summing to 1.8 min."]}}